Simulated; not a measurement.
{"formula": "Sc2Zr8O19", "space_group": "P-4m2", "property": "piezoelectric response", "method": {"name": "r²SCAN, from the Berry phases and stresses of strained cells, the Born charges and the vibrations at Γ, at 0 K", "program": "dft", "known_error": "In our tests of r²SCAN on three crystals like wurtzite, d₃₃ was 2 to 20% from the measured one, and a soft crystal's coefficients, or those whose electrons' and atoms' parts largely cancel, can be much further off."}, "notes": ["The coefficients are the independent ones of one domain, in Voigt's notation, with x along a and y in the plane of a and b. e is for a held strain, and d for a free crystal. Both change sign in the inverted crystal.", "The remaining notes are on the crystal's structure and ground state.", "The gap in r²SCAN is typically 20 to 30% too narrow, by our tests."], "values": {"largest_longitudinal_e_C_per_m2": 0.62, "largest_longitudinal_d_pC_per_N": 7.3, "largest_shear_d_pC_per_N": 19.1, "size_of_hydrostatic_d_pC_per_N": 0.0, "largest_longitudinal_g_mV_m_per_N": 18.5, "largest_thickness_coupling_k2_percent": 0.3, "largest_shear_thickness_coupling_k2_percent": 3.0, "largest_clamped_film_e31f_C_per_m2": 1.25, "largest_harvesting_figure_GPa": 3.3, "e_C_per_m2": {"e15": -0.82, "e31": 0.03}, "d_pC_per_N": {"d15": -19.1, "d31": 0.2}, "elastic_constants_GPa": {"C11": 366, "C12": 227, "C13": 87.4, "C33": 349, "C44": 43.0, "C66": 182}}, "structure": {"cell": {"a": 3.597, "c": 25.477}, "sites": [["Sc", "2g", 0, 0.5, 0.4479], ["Zr", "2g", 0, 0.5, 0.05], ["Zr", "2g", 0, 0.5, 0.2519], ["Zr", "2g", 0, 0.5, 0.6458], ["Zr", "2g", 0, 0.5, 0.8495], ["O", "1a", 0, 0, 0], ["O", "1b", 0.5, 0.5, 0], ["O", "1c", 0.5, 0.5, 0.5], ["O", "2e", 0, 0, 0.1048], ["O", "2e", 0, 0, 0.2091], ["O", "2e", 0, 0, 0.313], ["O", "2e", 0, 0, 0.4172], ["O", "2f", 0.5, 0.5, 0.0962], ["O", "2f", 0.5, 0.5, 0.1939], ["O", "2f", 0.5, 0.5, 0.2934], ["O", "2f", 0.5, 0.5, 0.3942]], "relaxed_in": "r²SCAN", "starting_structure": "a calculated one from the Alexandria database"}, "ground_state": {"method": "r²SCAN", "program": "dft", "energy_above_hull_meV_per_atom": 77, "magnetic_order": "none"}, "notes_on_the_results": {"notes": ["The longitudinal e is largest in size along (x, y, z) = (0.82, 0.00, 0.58), at −0.62 C/m². Of that, −0.07 comes from the electrons with the atoms held, and −0.55 from the atoms' shifts, to which the vibration at 123 cm⁻¹ (51% O and 45% Sc, by kinetic energy) gives −0.43.", "A plate's most nearly longitudinal thickness vibration has a coupling k² of up to 0.3%, with the plate's normal along (x, y, z) = (0.72, 0.00, 0.69). Along it, the static permittivity with the cell held is 40.7, and the stiffness against stretching is 266 GPa. A shear thickness vibration's k² is up to 3.0%, with the normal along a. Its motion is along (x, y, z) = (0.00, 0.00, 1.00), with an e of 0.82 C/m² in size and a stiffness at zero field of 43.0 GPa. The static permittivity along that normal is 58.4.", "In a film that its substrate holds in the plane, the transverse coefficient e₃₁,f, which is the charge on its faces for a stretch in the plane, is up to 1.25 C/m² in size, with the film's normal along (x, y, z) = (0.92, 0.00, 0.39). With that normal, e₃₁,f is +1.25 C/m² for a stretch along (x, y, z) = (−0.39, 0.00, 0.92), against +0.20 for one across that. Of the +1.25, +0.09 comes from the electrons with the atoms held, and +1.16 from the atoms' shifts, to which the vibration at 123 cm⁻¹ (51% O and 45% Sc, by kinetic energy) gives +0.86. The harvesting figure e₃₁,f²/ε is up to 3.3 GPa, with the normal along (x, y, z) = (0.90, 0.00, 0.44), where e₃₁,f is 1.24 C/m² in size and the film's relative permittivity is 51.8.", "In size, the largest longitudinal d is 7.3 pC/N, along (x, y, z) = (0.82, 0.00, 0.58). The largest voltage coefficient g of a plate with electrodes on its faces, which is d over the free crystal's permittivity, both along its normal, is 18.5 mV m/N, along (x, y, z) = (0.71, 0.00, 0.70). The largest shear coefficient of any cut is 19.1 pC/N in size, with the field along a, and the shear in a plane that contains the field. The crystal isn't polar, so an equal pressure on all sides gives no polarisation."]}, "run_times": {"this_property": ["r²SCAN DFPT Γ-point phonons, permittivity and Born charges with their ground state (29 atoms, 49 k-points, further k-points of its own for the field's response): 5.7 min on 4 vCPUs (AMD EPYC).", "r²SCAN DFPT Γ-point phonons with their ground state (29 atoms, 98 k-points): 2.2 min on 16 vCPUs (AMD EPYC).", "r²SCAN single point with Berry-phase polarisation, 5 runs (29 atoms, 49 k-points): 20 to 81 s each on 4 vCPUs (Intel Xeon), summing to 4.9 min.", "Together these used 78 vCPU-minutes."]}}